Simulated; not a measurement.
{"formula": "Ba3Zn3(TeO6)(PO4)2", "space_group": "P321", "property": "dielectric response", "method": {"name": "r²SCAN perturbation theory, at 0 K", "program": "dft", "known_error": "In our tests against measurements, in r²SCAN, electronic permittivities of main-group and closed-shell compounds were typically 4% too high (65 crystals), and static ones under 20 were 4% off (85, mostly measured at room temperature)."}, "notes": ["The indices and the reflectance, at normal incidence, hold well below the gap and above the vibrations, and the polarisability is by Clausius and Mossotti's relation. A single permittivity is a mean over directions, and the single index and the reflectance follow from the mean electronic permittivity. The principal indices are listed lowest first, and the birefringence is their spread.", "Tensors have x along a and y in the plane of a and b, and a Born tensor is that of the atom at its site's listed position, with a row for each direction of the field. An element's sites are numbered in the structure's order.", "The listed frequencies are harmonic, at Γ and transverse, with each degenerate set given once. Stability away from Γ wasn't calculated.", "The static permittivity is for a cell that keeps its shape, so it leaves out any part from a piezoelectric strain.", "The values leave out spin–orbit coupling.", "The remaining notes are on the crystal's structure and ground state.", "The gap in r²SCAN is typically 20 to 30% too narrow, by our tests."], "structure": {"cell": {"a": 8.486, "c": 5.294}, "sites": [["Ba", "3e", 0.438, 0, 0], ["Zn", "3f", 0.7657, 0, 0.5], ["P", "2d", "1/3", "2/3", 0.535], ["Te", "1a", 0, 0, 0], ["O", "2d", "1/3", "2/3", 0.2463], ["O", "6g", 0.0982, 0.2164, 0.207], ["O", "6g", 0.1879, 0.7069, 0.645]], "relaxed_in": "r²SCAN", "starting_structure": "a measured one from the Crystallography Open Database"}, "values": {"static_permittivity": 11.9, "electronic_permittivity": 3.14, "ionic_permittivity": 8.77, "refractive_index": 1.77, "principal_refractive_indices": [1.767, 1.767, 1.784], "birefringence": 0.018, "reflectance_below_the_gap": 0.078, "electronic_polarisability_Å3_per_formula_unit": 32.8, "static_permittivity_tensor": [[10.9, 0, 0], [0, 10.9, 0], [0, 0, 14.0]], "electronic_permittivity_tensor": [[3.12, 0, 0], [0, 3.12, 0], [0, 0, 3.18]], "born_charges_e": [{"site": "Ba", "mean": 2.72, "tensor": [[3.03, 0, 0], [0, 2.59, 0.14], [0, 0.05, 2.53]]}, {"site": "Zn", "mean": 2.17, "tensor": [[2.23, 0, 0], [0, 1.96, -0.16], [0, 0.13, 2.33]]}, {"site": "P", "mean": 3.46, "tensor": [[3.45, -0.07, 0], [0.07, 3.45, 0], [0, 0, 3.47]]}, {"site": "Te", "mean": 4.68, "tensor": [[4.51, 0, 0], [0, 4.51, 0], [0, 0, 5.04]]}, {"site": "O1", "mean": -1.8, "tensor": [[-1.45, 0.05, 0], [-0.05, -1.45, 0], [0, 0, -2.51]]}, {"site": "O2", "mean": -1.88, "tensor": [[-1.54, 0.11, -0.31], [0.12, -2.09, -0.33], [-0.28, -0.34, -2.03]]}, {"site": "O3", "mean": -1.89, "tensor": [[-2.65, 0.29, 0.27], [0.27, -1.46, 0.05], [0.23, 0.04, -1.57]]}], "infrared_active_frequencies_cm-1": [63, 81, 82, 88, 98, 114, 114, 127, 136, 166, 171, 176, 186, 200, 238, 243, 262, 333, 342, 424, 425, 464, 503, 527, 549, 577, 587, 628, 640, 690, 947, 992, 1029, 1054], "permittivity_that_each_adds": [2.42, 0.29, 0.03, 0.01, 0.14, 0.0, 0.09, 2.01, 0.11, 1.15, 0.17, 0.17, 0.02, 0.43, 0.15, 0.37, 0.01, 0.03, 0.07, 0.0, 0.04, 0.0, 0.09, 0.27, 0.05, 0.02, 0.11, 0.1, 0.12, 0.03, 0.0, 0.12, 0.06, 0.08], "other_optical_frequencies_cm-1": [92, 152, 169, 195, 277, 541, 595, 717, 950, 1064], "highest_polar_longitudinal_frequency_cm-1": 1099}, "ground_state": {"method": "r²SCAN", "program": "dft", "energy_above_hull_meV_per_atom": 0, "magnetic_order": "none"}, "notes_on_the_results": {"notes": ["Of the 8.77 that the ions add to the mean permittivity, 2.42 comes from the vibration at 63 cm⁻¹ (kinetic energy 55% O, 29% Ba and 14% Te), 2.01 from that at 127 cm⁻¹ (38% Ba, 30% O and 21% Te) and 1.15 from that at 166 cm⁻¹ (47% O and 39% Zn). The polar vibrations' mean frequency, weighted by what each adds and taken over inverse squares, is 99 cm⁻¹.", "The lowest optical vibration's kinetic energy is 55% O, 29% Ba and 14% Te, and the highest one's 56% O and 44% P."]}, "run_times": {"this_property": ["r²SCAN DFPT Γ-point phonons, permittivity and Born charges with their ground state (23 atoms, 36 k-points, 36-point k-mesh for the density and further k-points of its own for the field's response): 63 s on 16 vCPUs (AMD EPYC)."]}}